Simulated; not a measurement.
{"formula": "Sc8FeGa3", "space_group": "P6_3mc", "property": "relaxed structure and formation energy", "method": {"name": "r²SCAN", "program": "dft", "known_error": "On magnetic metals in our tests, it missed measured formation enthalpies by 0.08 eV per atom and volumes by 2% on average. Its competing phases and elements may have used any of our builds. Put on one zero, their energies agreed within 0.13 meV per atom in nine of ten, but about one magnetic run in fifty ended in another state."}, "notes": ["A learned potential took the relaxation's first steps, and DFT finished it. No distortion of lower symmetry was looked for, except any that an order of spins or orbitals brings, so the crystal may be unstable against one.", "The hull is built from a list of measured and predicted phases of these elements, in the same method. Most of those were relaxed by a learned potential and then loosely by DFT, which in a few left the potential's cell as it was.", "In our tests the cohesive energies of 22 transition metals missed by 0.4 eV per atom on average, and a compound carries its elements' errors in proportion.", "The states at the Fermi level are averaged over about 0.1 eV.", "A label such as Sc1 counts that element's sites, in the structure's order.", "The formation energy is relative to hcp Sc (ferromagnetic in r²SCAN, unlike the real metal; the moments lower that metal by about 40 meV per Sc atom), ferromagnetic bcc Fe and α-Ga.", "Our list of phases has no other structure of this formula, so none was compared.", "r²SCAN puts the magnetic metals Cr, Fe and Co too low in energy beside many of their compounds, so one that has been made can seem unstable, most of all where that element is among its competing phases. In our tests, the formation energies of CoSb, Co₂P, Zr₂Co, HfCo₂, FeGe, FeSi and Cr₃Si lay about 0.1 to 0.2 eV per atom above measured ones, but those of Pt's alloys with Cr or Fe (CrPt₃, FePt, FePt₃ and Fe₃Pt) lay about as far below.", "r²SCAN can give a metal moments that are too large, or that the real one lacks, and can choose the wrong order."], "caution": "Some of these results are doubtful; see the notes after them.", "values": {"formation_energy_eV_per_atom": -0.422, "energy_above_hull_meV_per_atom": 6, "cohesive_energy_eV_per_atom": 4.21, "band_gap_eV": 0.0, "states_at_fermi_level_per_eV_per_atom": 0.67, "unenhanced_sommerfeld_coefficient_mJ_per_K2_per_mol_of_atoms": 1.57, "density_g_per_cm3": 4.28, "volume_Å3_per_atom": 20.17, "magnetic_order": "ferrimagnetic", "kind_of_order_is_decided_in_this_method": false, "net_moment_μB_per_formula_unit": 0.5, "dimensions_of_bonding": 3, "is_polar": true, "nearest_neighbours_Å": {"Sc–Fe": 2.51, "Sc–Ga": 2.76}, "neighbours": {"Sc1": "6 Ga (3 at 3.06 and 3 at 3.14 Å) and 8 Sc (3 at 3.16, 2 at 3.18 and 3 at 3.32 Å)", "Sc2": "1 Fe at 2.51 Å, 3 Ga at 2.87 Å and 9 Sc (3 at 3.24, 3 at 3.31 and 3 at 3.35 Å)", "Sc3": "1 Fe at 2.62 Å, 4 Ga (2 at 2.76, 1 at 2.95 and 1 at 3.42 Å) and 7 Sc at 3.05 to 3.35 Å [distorted anticuboctahedron]", "Sc4": "1 Fe at 2.65 Å, 4 Ga (2 at 2.96 and 2 at 3.42 Å) and 8 Sc at 3.05 to 3.34 Å", "Fe": "7 Sc (1 at 2.51, 3 at 2.62 and 3 at 2.65 Å)", "Ga": "11 Sc at 2.76 to 3.42 Å"}, "lowest_mixture_of_other_formulas": [{"formula": "Sc2Ga", "space_group": "P6_3/mmc", "share_of_atoms": 0.75, "formation_energy_eV_per_atom": -0.543, "structure_is_by_analogy": true}, {"formula": "ScFe2", "space_group": "Fd-3m", "share_of_atoms": 0.125, "formation_energy_eV_per_atom": -0.164, "structure_is_from": "the Materials Project"}, {"formula": "Sc", "share_of_atoms": 0.125}], "energy_above_that_mixture_meV_per_atom": 6}, "structure": {"cell": {"a": 9.371, "c": 6.367}, "sites": [["Sc", "2a", 0, 0, 0], ["Sc", "2b", "1/3", "2/3", 0.1089], ["Sc", "6c", 0.174, 0.826, 0.7756], ["Sc", "6c", 0.4687, 0.5313, 0.4821], ["Fe", "2b", "1/3", "2/3", 0.7149], ["Ga", "6c", 0.1639, 0.8361, 0.239]], "relaxed_in": "r²SCAN", "before_relaxation": {"source": "a guess, made by putting other elements into another crystal's structure, and relaxing or resizing it with learned potentials", "space_group": "P6_3mc", "cell": {"a": 9.407, "c": 6.356}, "sites": [["Sc", "2a", 0, 0, 0], ["Sc", "2b", "1/3", "2/3", 0.1084], ["Sc", "6c", 0.1739, 0.8261, 0.7744], ["Sc", "6c", 0.4694, 0.5306, 0.4811], ["Fe", "2b", "1/3", "2/3", 0.7052], ["Ga", "6c", 0.1645, 0.8355, 0.2384]]}}, "notes_on_the_results": {"notes": ["The relaxed crystal is itself among the listed phases, one built by analogy with a form of Ho₈CoGa₃.", "The magnetic order is undecided, since the lowest states are too close to rank with confidence."]}, "run_times": {"relaxation_and_ground_state": ["The learned potential PET-OMat, first guess at the structure, which DFT may not use (24 atoms): 10 s on 4 vCPUs (AMD EPYC).", "r²SCAN single point, 2 runs (24 atoms): 44 s (96 k-points, light settings) and 65 s (36 k-points, spin-polarised) on 4 vCPUs (Intel Xeon).", "r²SCAN single point, 11 runs (spin-polarised): from 51 s to 4.9 min (both of those: 48 atoms, 48 k-points, light settings) on 16 vCPUs, summing to 19 min.", "r²SCAN relaxation, 2 runs (spin-polarised): 2.3 min (24 atoms, 96 k-points, 7 steps) and 4.0 min (48 atoms, 108 k-points, 4 steps) on 16 vCPUs (Intel Xeon).", "r²SCAN single point with band energies (24 atoms, 216 k-points, bands at 72 k-points, spin-polarised): 3.5 min on 16 vCPUs (Intel Xeon).", "Together these used 7.8 vCPU-hours."]}}